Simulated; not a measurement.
{"formula": "TlYbS2", "space_group": "R-3m", "property": "surface energy and work function", "of": {"face": "(1 0 -1 4)", "termination": "S, with TlYb at 0.21 Å beneath it as cut"}, "method": {"name": "r²SCAN on a slab", "program": "dft", "known_error": "In our r²SCAN tests on four faces of Fe and Ni, work functions were 0.25 to 1.0 eV too low, and Fe's mean surface energy matched measurement; other magnets' are untested."}, "notes": ["The slab was started in the crystal's magnetic order, and no other was tried at the face.", "Its f electrons can settle in other orbitals than the crystal's, which isn't checked directly. In our tests that moved a metal's surface energy by about 0.1 J/m², and made an oxide's far too high.", "The surface stress is rough: in our test on one face of a metal, it went from 0.8 to 1.9 N/m with the mesh and the thickness.", "The moments are sizes, for each element's outermost atoms, however deep those lie. Each is within a sphere whose radius is about 0.4 of its atom's shortest bond, so a change in that bond at the face changes the value by that alone.", "The cut breaks 5.8 Tl–S (3.20 Å) and 5.8 Yb–S (2.73 Å) bonds per nm², for the two new faces together.", "The slab is bare and stoichiometric. A learned potential (PET-OMat) chose its cut and starting positions, from which r²SCAN relaxed it. A reconstruction may have been missed, and no other thickness was tried.", "The values leave out spin–orbit coupling.", "The remaining notes are on the crystal's structure and ground state.", "r²SCAN binds trivalent Yb too weakly, by about 0.6 eV for each Yb atom beyond its usual error, and divalent YbCl₂ by 0.4, in our tests against measurement. It also puts Yb's filled 4f levels too high, which narrows the gap of a compound of divalent Yb or closes it.", "Beside the open 4f shell of trivalent Ce, Eu or Yb, the gap in r²SCAN usually opens at the 4f levels, and was 4 to 8 times too narrow in our tests on five oxides.", "r²SCAN can choose the wrong magnetic order, or give one to a crystal that really has none."], "values": {"surface_energy_J_per_m2": 0.43, "work_function_eV": 5.04, "tensile_surface_stress_averaged_over_directions_N_per_m": 0.6, "outer_atoms_move_out_from_slab_middle_A": {"S": -0.06}, "moment_within_spheres_of_topmost_atoms_μB": {"Yb": 0.68}, "their_moment_within_spheres_in_the_crystal_μB": {"Yb": 0.71}}, "structure": {"cell": {"a": 4.004, "c": 21.864}, "sites": [["Tl", "3a", 0, 0, 0], ["Yb", "3b", 0, 0, 0.5], ["S", "6c", 0, 0, 0.2325]], "relaxed_in": "r²SCAN", "starting_structure": "a calculated one from the Materials Project", "slab": {"atoms": 32, "thickness_A": 11.7, "surface_cell": {"a": 8.01, "b": 9.5, "gamma": 65.2}}}, "ground_state": {"method": "r²SCAN", "program": "dft", "energy_above_hull_meV_per_atom": 8, "magnetic_order": "antiferromagnetic"}, "notes_on_the_results": {"notes": ["The slab has a gap of 0.18 eV, at whose middle the Fermi level is taken."]}, "run_times": {"this_property": ["The learned potential PET-OMat, first guess at the structure, which DFT may not use (8 atoms): 9 s on 4 vCPUs (Intel Xeon).", "The learned potential PET-OMat, screening and relaxations of candidate slabs, 3 runs (at most 96 atoms): from 50 s (1 face) to 2.5 min (13 faces) on 16 vCPUs (AMD EPYC), summing to 4.2 min.", "r²SCAN relaxation in a fixed cell, 3 runs (spin-polarised, cell with vacuum): from 77 s (16 atoms, 54 k-points, 4 steps) to 11 min (32 atoms, 25 k-points, 6 steps) on 16 vCPUs (Intel Xeon), summing to 14 min.", "r²SCAN single point, 2 runs (spin-polarised): 2.4 min (16 atoms, 112 k-points, cell with vacuum) and 2.9 min (8 atoms, 1,008 k-points) on 4 vCPUs (Intel Xeon 6975P-C).", "r²SCAN single point, 4 runs (spin-polarised): from 67 s (8 atoms, 966 k-points) to 3.1 min (32 atoms, 42 k-points, cell with vacuum) on 16 vCPUs, summing to 9.0 min.", "r²SCAN single point with band energies, 2 runs (32 atoms, spin-polarised, cell with vacuum): 2.2 min (42 k-points, bands at 17 k-points) and 7.0 min (56 k-points, bands at 20 k-points) on 16 vCPUs (Intel Xeon).", "Together these used 10 vCPU-hours.", "These runs were for 3 cuts of its faces together."]}}